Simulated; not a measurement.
{"formula": "LaRuSn", "space_group": "Pnma", "property": "relaxed structure and formation energy", "method": {"name": "r²SCAN", "program": "dft", "known_error": "On alloys and other crystals with few anions or none in our tests, it missed measured formation enthalpies by 0.05 eV per atom and volumes by 1.5% on average. Its competing phases and elements may have used any of our builds. Put on one zero, their energies agreed within 0.13 meV per atom in nine of ten, but about one magnetic run in fifty ended in another state."}, "notes": ["A learned potential took the relaxation's first steps, and DFT finished it. No distortion of lower symmetry was looked for, except any that an order of spins or orbitals brings, so the crystal may be unstable against one.", "The values with spin–orbit coupling rest on a further run, with no atom moved. All the others leave it out.", "The hull is built from a list of measured and predicted phases of these elements, in the same method. Most of those were relaxed by a learned potential and then loosely by DFT, which in a few left the potential's cell as it was.", "In our tests the cohesive energies of 22 transition metals missed by 0.4 eV per atom on average, and a compound carries its elements' errors in proportion.", "The states at the Fermi level are averaged over about 0.1 eV.", "The formation energy is relative to double hcp La, hcp Ru and grey Sn.", "r²SCAN puts grey tin, the reference for Sn, about 0.1 eV per atom too far below white tin, the metal (against the real difference in Mehl et al., arXiv:2010.07168). So a metal's formation energy can be about 0.1 eV too high for each Sn atom, as our fit to measured intermetallics also finds, with a wide scatter. That changes its energy above the hull only where elemental Sn is a competing phase."], "values": {"formation_energy_eV_per_atom": -0.584, "energy_above_hull_meV_per_atom": 42, "cohesive_energy_eV_per_atom": 5.08, "band_gap_eV": 0.0, "states_at_fermi_level_per_eV_per_atom": 0.61, "unenhanced_sommerfeld_coefficient_mJ_per_K2_per_mol_of_atoms": 1.44, "density_g_per_cm3": 8.51, "volume_Å3_per_atom": 23.33, "magnetic_order": "none", "formation_energy_with_spin_orbit_eV_per_atom": -0.585, "band_gap_with_spin_orbit_eV": 0.0, "states_at_fermi_level_with_spin_orbit_per_eV_per_atom": 0.62, "dimensions_of_bonding": 3, "is_polar": false, "nearest_neighbours_Å": {"Ru–Sn": 2.68, "La–Ru": 2.99}, "neighbours": {"La": "4 Ru (1 at 2.99, 1 at 3.02 and 2 at 3.23 Å), 6 Sn at 3.29 to 3.51 Å and 4 La (2 at 3.73 and 2 at 4.00 Å)", "Ru": "4 Sn (1 at 2.68, 1 at 2.71 and 2 at 2.79 Å) and 4 La (1 at 2.99, 1 at 3.02 and 2 at 3.23 Å)", "Sn": "4 Ru (1 at 2.68, 1 at 2.71 and 2 at 2.79 Å) and 6 La at 3.29 to 3.51 Å"}, "shortest_distances_of_other_pairs_Å": {"Ru–Ru": 3.47}, "lowest_mixture_of_other_formulas": [{"formula": "LaSn", "space_group": "Cmcm", "share_of_atoms": 0.667, "formation_energy_eV_per_atom": -0.919, "structure_is_from": "the Materials Project"}, {"formula": "Ru", "share_of_atoms": 0.333}], "energy_above_that_mixture_meV_per_atom": 29}, "structure": {"cell": {"a": 7.783, "b": 4.951, "c": 7.265}, "sites": [["La", "4c", 0.0392, 0.25, 0.1877], ["Ru", "4c", 0.3513, 0.25, 0.9481], ["Sn", "4c", 0.1902, 0.25, 0.6181]], "relaxed_in": "r²SCAN", "before_relaxation": {"source": "a guess, made by putting other elements into another crystal's structure, and relaxing or resizing it with learned potentials", "space_group": "Pnma", "cell": {"a": 7.785, "b": 4.994, "c": 7.246}, "sites": [["La", "4c", 0.0381, 0.25, 0.1913], ["Ru", "4c", 0.3564, 0.25, 0.961], ["Sn", "4c", 0.192, 0.25, 0.6249]]}}, "notes_on_the_results": {"notes": ["The crystal lies 42 meV per atom above another structure of this formula, one built by analogy with a form of CeRuSn, in space group C2/m. That structure has a formation energy of −0.627 eV per atom and 24.1 Å³ per atom, and is listed with 6 atoms in its primitive cell. On its own mesh of k-points, that structure's gap is zero in r²SCAN.", "No lower state came from starting with parallel or opposed spins."]}, "run_times": {"relaxation_and_ground_state": ["The learned potential PET-MAD, first guess at the structure, which DFT may not use (12 atoms): 14 s on 4 vCPUs (AMD EPYC).", "r²SCAN single point, 8 runs (12 atoms): from 8 s (120 k-points, light settings) to 27 s (120 k-points, spin-polarised, light settings) on 4 vCPUs (AMD EPYC), summing to 2.4 min.", "r²SCAN single point, 4 runs: from 11 s (12 atoms, 320 k-points) to 21 s (24 atoms, 64 k-points, spin-polarised, light settings) on 16 vCPUs, summing to 66 s.", "r²SCAN relaxation (12 atoms, 144 k-points, 6 steps): 17 s on 16 vCPUs (AMD EPYC).", "r²SCAN single point with band energies (12 atoms, 160 k-points, bands at 170 k-points): 17 s on 16 vCPUs (AMD EPYC).", "r²SCAN single point with density of states (12 atoms, 64 k-points, 512-point k-mesh for the density of states): 11 s on 16 vCPUs (AMD EPYC).", "r²SCAN+SOC single point with density of states (12 atoms, 64 k-points, 512-point k-mesh for the density of states): 41 s on 16 vCPUs (Intel Xeon).", "Together these used 51 vCPU-minutes."]}}